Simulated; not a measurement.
{"formula": "Sc2SnGe", "space_group": "P2_1/m", "property": "optical response and colour of a metal", "method": {"name": "r²SCAN", "program": "dft", "known_error": "In our tests on 21 metals, its reflectance near 633 nm missed the measured one by 4 percentage points in the median, but by 19 to 28 in copper, TiN and AuAl₂, and in an earlier test by 38 in VN."}, "notes": ["The spectrum is that of independent particles, without local fields or spin–orbit coupling. The free electrons' damping isn't calculated, but taken as 0.1 eV. The transitions between bands are smeared by 0.1 eV, and their lifetimes, which would smooth peaks and dips, are left out.", "A reflectance is a flat surface's at normal incidence, and the colour is that of its mirror reflection in daylight. They and ε are means over polarisations. The film is free-standing and has that mean ε, and the sunlight is AM1.5G. The sphere is far smaller than the wavelength, and a value for a range is a mean over photon energy. The dip is the lowest clear local minimum from 390 to 750 nm, and its place is only rough.", "The lowest plasmon is taken as the first energy at which ε₁ rises through zero with an ε₂ under 2, or under 5 if that zero is sharp. The strongest peak of energy loss can lie far higher. Over 8 eV ε₁ often grazes zero, so the plasmon can be many eV wide, and another zero could have counted. Its energy hasn't been tested against measurement."], "values": {"unscreened_plasma_energy_of_free_electrons_eV": 3.6, "least_unscreened_plasma_energy_over_polarisations_eV": 2.04, "polarisation_of_plasmon_and_onset": "in the direction in which the crystal conducts best", "lowest_plasmon_eV": 15.09, "interband_onset_eV": null, "reflectance_percent": {"450 nm": 45, "550 nm": 44, "633 nm": 45, "650 nm": 44}, "permittivity_at_633_nm": {"ε1": 8.1, "ε2": 16}, "dip_in_reflectance": {"wavelength_nm": 520, "reflectance_percent": 42}, "interband_ε2": {"0.5 eV": 21, "0.75 eV": 27, "1 eV": 27, "1.25 eV": 18, "1.5 eV": 13, "2 eV": 16, "3 eV": 15, "5 eV": 11}, "colour_CIELAB": {"L*": 73, "a*": 2, "b*": -1, "C*": 2}, "sunlight_absorbed_by_an_opaque_piece_percent": 51, "daylight_through_a_10_nm_film_percent": 29, "width_of_hyperbolic_range_eV": 0.0, "absorption_of_a_small_sphere_in_water_um2_per_um3": {"400 to 700 nm": 13, "700 to 1350 nm": 7.3}, "mean_interband_ε2_from_800_to_2500_nm": 22}, "structure": {"cell": {"a": 5.678, "b": 3.911, "c": 8.12, "beta": 108.23}, "sites": [["Sc", "2e", 0.1804, 0.25, 0.4213], ["Sc", "2e", 0.7208, 0.25, 0.9437], ["Sn", "2e", 0.6055, 0.25, 0.2959], ["Ge", "2e", 0.106, 0.25, 0.7992]], "relaxed_in": "r²SCAN", "starting_structure": "a calculated one from the Alexandria database"}, "ground_state": {"method": "r²SCAN", "program": "dft", "energy_above_hull_meV_per_atom": 40, "magnetic_order": "none"}, "notes_on_the_results": {"notes": ["The free electrons' plasma energy is 3.60 eV (5.3 along b, 2.7 at 13° from a and 2.0 at 31° from c). The plasmon is given for light polarised in the direction in which the crystal conducts best. That polarisation's ε₁ first rises through zero at 1.38 eV, but with an ε₂ of 14 that is too damped to count as a plasmon. The lowest zero that is sharp, or has little loss, is the plasmon at 15.09 eV.", "Up to 8 eV, the mean ε₂ of the transitions between bands has local peaks of 29 at 0.9 eV and 16 at 2.8 eV. For light polarised in the direction in which the crystal conducts best, the ε₂ of the transitions between bands is already over 1 at 0.3 eV, the lowest energy that is looked at, so no onset is given. A clear window, in which it stays under 1 just above the plasmon, is looked for only where the plasmon lies under 5 eV.", "At 633 nm, depending on the polarisation, the reflectance runs from 43 to 46%, a contrast of 3 points.", "The absorption of a small sphere of it in water has no strong, clear peak between 0.5 and 5 eV, but rises to 48 μm² per μm³ by 5 eV. The sphere's plasmon needs ε₁ near −3.5 and a small ε₂.", "From 0.3 eV, the lowest energy that is looked at, to 1.39 eV, ε₁ is negative for one polarisation and positive for another, and that is the widest of several such stretches. But to count as hyperbolic it has to be larger in size than ε₂ in both, and no such range is 0.05 eV wide. Within that stretch it comes nearest at 0.68 eV, where ε is −41 + 19i along b and 25 + 35i at 25° from a."]}, "run_times": {"this_property": ["r²SCAN single point with independent-particle optics (8 atoms, 336 k-points, 168-point k-mesh for the optics, 121 bands, k·p interpolation between the k-points): 1.8 min on 4 vCPUs (AMD EPYC)."]}}